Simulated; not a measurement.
{"formula": "C18H16BNO4", "space_group": "Cc", "property": "spin–orbit splittings at the band edges", "method": {"name": "r²SCAN with spin–orbit coupling", "program": "dft", "known_error": "In our tests on 11 semiconductors with no atom heavier than tellurium, r²SCAN's split-off energies were typically 5% under the measured ones (in Carrier and Wei, arXiv:cond-mat/0403409), while its gaps are usually too narrow, and its spin splittings have had only one test against measurement (Sakano et al., arXiv:1205.3005)."}, "notes": ["The bands, and so the gap, were made self-consistent with spin–orbit coupling, with no atom moved.", "Coordinates of k are in the reciprocal axes of the conventional cell.", "The remaining notes are on the crystal's structure and ground state.", "In a crystal of molecules, the gap in r²SCAN+rVV10 was typically 35 to 45% narrower than by G₀W₀ in our tests."], "values": {"r²SCAN_gap_without_the_coupling_eV": 2.31, "r²SCAN_gap_with_the_coupling_eV": 2.31, "valence_top_at": "Γ", "conduction_bottom_at": "near k = (0.34, 0.91, −0.08)", "valence_spin_splitting_meV": 0, "valence_spin_splitting_coefficient_α_eV_Å": "under 0.05", "conduction_spin_splitting_meV": 0}, "structure": {"cell": {"a": 7.165, "b": 17.036, "c": 12.165, "beta": 90.68}, "sites": [["C", "4a", 0, 0.009, 0], ["C", "4a", 0.0455, 0.0385, 0.4099], ["C", "4a", 0.1343, 0.2695, 0.8108], ["C", "4a", 0.1556, 0.3749, 0.35], ["C", "4a", 0.137, 0.0377, 0.0711], ["C", "4a", 0.1641, 0.2944, 0.3537], ["C", "4a", 0.1638, 0.1897, 0.8005], ["C", "4a", 0.1989, 0.4127, 0.2519], ["C", "4a", 0.1925, 0.3226, 0.7301], ["C", "4a", 0.2319, 0.0556, 0.3954], ["C", "4a", 0.2462, 0.3689, 0.1604], ["C", "4a", 0.2518, 0.2877, 0.1669], ["C", "4a", 0.2521, 0.1636, 0.7051], ["C", "4a", 0.2836, 0.2973, 0.6372], ["C", "4a", 0.2977, 0.2355, 0.0737], ["C", "4a", 0.3111, 0.2162, 0.6253], ["C", "4a", 0.3264, 0.0207, 0.055], ["C", "4a", 0.3705, 0.0264, 0.4667], ["H", "4a", 0.1156, 0.4078, 0.4219], ["H", "4a", 0.098, 0.0726, 0.1416], ["H", "4a", 0.1389, 0.2599, 0.4267], ["H", "4a", 0.1159, 0.1485, 0.8621], ["H", "4a", 0.1949, 0.4762, 0.2473], ["H", "4a", 0.2258, 0.1937, 0.2725], ["H", "4a", 0.1716, 0.2059, 0.0439], ["H", "4a", 0.2787, 0.3967, 0.0831], ["H", "4a", 0.2736, 0.1013, 0.6931], ["H", "4a", 0.3533, 0.2697, 0.0062], ["H", "4a", 0.3283, 0.3386, 0.5748], ["H", "4a", 0.3811, 0.1947, 0.5528], ["H", "4a", 0.3543, 0.478, 0.5147], ["H", "4a", 0.433, 0.0418, 0.1118], ["H", "4a", 0.3978, 0.1904, 0.0986], ["H", "4a", 0.4382, 0.4387, 0.8549], ["B", "4a", 0.5133, 0.1109, 0.3508], ["O", "4a", 0.042, 0.4481, 0.9365], ["O", "4a", 0.0426, 0.3077, 0.8911], ["O", "4a", 0.1373, 0.3966, 0.7558], ["O", "4a", 0.3106, 0.1014, 0.317], ["N", "4a", 0.2105, 0.2538, 0.2636]], "relaxed_in": "r²SCAN+rVV10", "starting_structure": "a measured one from the Crystallography Open Database"}, "ground_state": {"method": "r²SCAN+rVV10", "program": "dft", "energy_above_hull_meV_per_atom": 188, "magnetic_order": "none"}, "notes_on_the_results": {"notes": ["Without the coupling, neither edge is a threefold level that lies clear of the other bands, so no split-off energy is given.", "Spins at the valence edge: the band's two branches lie within 1 meV of each other. Near Γ they have no splitting that is linear in k, or one with a coefficient under 0.05 eV Å.", "Spins at the conduction edge: the band's two branches lie within 1 meV of each other. The edge is a valley away from the k-points at which time reversal makes them meet, so it has no linear coefficient.", "The remaining notes are on the crystal's structure and ground state.", "Its volume ends 6% smaller than in the measured structure from which it began. The calculation leaves out thermal and zero-point expansion."]}, "run_times": {"this_property": ["r²SCAN single point, 2 runs (80 atoms): 20 s (16 k-points) and 72 s (75 k-points) on 16 vCPUs (Intel Xeon).", "r²SCAN single point with band energies, 2 runs (80 atoms, 16 k-points): 69 s (bands at 33 k-points) and 93 s (bands at 53 k-points) on 16 vCPUs (Intel Xeon).", "r²SCAN+SOC single point with band energies (80 atoms, 16 k-points, with a search for the band edges over many further k-points): 6.3 min on 16 vCPUs (Intel Xeon).", "Together these used 2.8 vCPU-hours."]}}